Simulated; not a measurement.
{"formula": "Ag3In3Ga8", "space_group": "Immm", "property": "plasma frequency and Fermi velocity", "method": {"name": "r²SCAN", "program": "The DFT code and BoltzTraP2 26.3.1", "known_error": "In our tests on 28 metals, its plasma frequencies missed the measured ones by 13% in the median and were mostly too high, most of all in the magnets Fe and FeSn, at 1.7 and 2.6 times the measured."}, "notes": ["BoltzTraP2 interpolated the bands from 2392 irreducible k-points. The sums over the Fermi surface are at 300 K, without spin–orbit coupling. The plasma frequency is Drude's, unscreened. All electrons are taken to have one mean free path λ, which isn't calculated. Correlations that make electrons heavier are left out."], "values": {"plasma_frequency_eV": 5.88, "rms_fermi_velocity_1e5_m_per_s": 8.82, "resistivity_times_mean_free_path_1e-16_ohm_m2": 13.5, "lowest_plasma_frequency_eV": 5.2, "highest_plasma_frequency_eV": 6.86, "resistivity_times_mean_free_path_along_best_axis_1e-16_ohm_m2": 10.3, "resistivity_times_mean_free_path_along_worst_axis_1e-16_ohm_m2": 16.2}, "structure": {"cell": {"a": 4.182, "b": 10.366, "c": 12.627}, "sites": [["Ag", "2a", 0, 0, 0], ["Ag", "4h", 0, 0.2963, 0.5], ["In", "2d", 0.5, 0, 0.5], ["In", "4j", 0.5, 0, 0.18], ["Ga", "8l", 0, 0.1233, 0.3347], ["Ga", "8l", 0, 0.2196, 0.1407]], "relaxed_in": "r²SCAN", "starting_structure": "a calculated one from the Alexandria database"}, "ground_state": {"method": "r²SCAN", "program": "dft", "energy_above_hull_meV_per_atom": 68, "magnetic_order": "none"}, "notes_on_the_results": {"notes": ["The plasma frequency is 6.86 eV along a, 5.43 along c and 5.20 along b, with a root mean square of 5.88. On their own k-mesh, these sums have 0.33 states per eV and atom at the Fermi level.", "The resistivity times λ is 10.3 × 10⁻¹⁶ Ω m² along a, 15.5 along c and 16.2 along b, with a harmonic mean of 13.5."]}, "run_times": {"this_property": ["r²SCAN single point with band energies, 10 runs (14 atoms, 160 k-points): from 10 s (bands at 54 k-points) to 85 s (bands at 1,196 k-points) on 16 vCPUs, summing to 6.3 min.", "BoltzTraP2, band interpolation and Boltzmann transport, 5 runs (14 atoms, 9 bands): from 9 s (54 irreducible k-points) to 41 s (2,392 irreducible k-points) on 4 vCPUs (AMD EPYC), summing to 88 s.", "Together these used 1.8 vCPU-hours."]}}